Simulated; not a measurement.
{"formula": "Y6ZnIn2", "space_group": "P-62m", "property": "magnetic moments under pressure", "method": {"name": "r²SCAN, from cells of slightly less and more volume with the shape and atoms relaxed, at 0 K", "program": "dft", "known_error": "In our tests of r²SCAN on three strongly magnetic metals, the net moment's fall with pressure was within 12% of the measured one in two of them, but three times too small in YFe₂, and in 29 crystals whose d ln m/d ln V was 1 or more, another meta-GGA found no magnetic order in half, and typically differed by a factor of two in the rest."}, "notes": ["The remaining notes are on the crystal's structure and ground state.", "r²SCAN can give a metal moments that are too large, or that the real one lacks, and can choose the wrong order."], "values": {"log_moment_slope_with_log_volume": 0.1, "hydrostatic_bulk_modulus_GPa": 55.4}, "structure": {"cell": {"a": 8.682, "c": 3.936}, "sites": [["Y", "3f", 0.4017, 0, 0], ["Y", "3g", 0.7483, 0, 0.5], ["Zn", "1a", 0, 0, 0], ["In", "2d", "1/3", "2/3", 0.5]], "relaxed_in": "r²SCAN", "starting_structure": "a calculated one from the Alexandria database"}, "ground_state": {"method": "r²SCAN", "program": "dft", "energy_above_hull_meV_per_atom": 0, "magnetic_order": "ferromagnetic"}, "notes_on_the_results": {"notes": ["With 2% less and more volume (steps of 0.02 in ln V), and the shape and atoms relaxed, in the same magnetic order, the pressure changes by +1.15 and −1.07 GPa, which is a bulk modulus of 55.4 GPa. Each 1% of volume changes a by 0.30% and c by 0.40%.", "The integral of the spin density's size, which is 0.55 μB per atom, changes by −0.22% when squeezed and by +0.19% when stretched, so d ln m/d ln V is 0.10. The net moment changes by −0.002 and 0.000 μB per formula unit."]}, "run_times": {"this_property": ["r²SCAN relaxation in a fixed cell, 5 runs (9 atoms, 468 k-points, spin-polarised): from 14 s (2 steps) to 75 s (4 steps) on 16 vCPUs, summing to 3.6 min."]}}